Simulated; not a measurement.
{"reaction": "[Ti(C₂O₄)₂(OH)₂]²⁻ + C₂H₂O₄ ⇌ [Ti(C₂O₄)₃]²⁻ + 2 H₂O", "what": "Exchange of hydroxide, oxide or water for C₂H₂O₄, to give Ti(IV) with 3 × oxalate, at a net charge of −2", "ligand": {"name": "oxalate", "as_a_neutral_molecule": "C₂H₂O₄", "SMILES_without_its_movable_protons,_and_with_its_donors_numbered": "[O-:1]C(=[O:2])C([O-:3])=[O:4]"}, "about": "An equilibrium in water at 25 °C and infinite dilution, of the sort that decides what wet etches, cleans and polishes dissolve and keep in solution. A complex here has one central atom, and is given in its lowest form found, with whatever number of bound waters that has. Ions and ligands are crossed to fill series, so many of these species would really precipitate, polymerise or react further, or form too slowly to be seen, and none of that is considered.", "series": ["Exchange of hydroxide, oxide or water for C₂H₂O₄, to give M(IV) with 3 × oxalate, at a net charge of −2", "Exchange of hydroxide, oxide or water for L, with a charge of 0, to give Ti(IV) with 3 × L, at a net charge of −2", "Exchange of hydroxide, oxide or water for C₂H₂O₄, to give Ti(IV) with n × oxalate, at a net charge of −2", "Exchange of hydroxide, oxide or water for C₂H₂O₄, to give Ti(IV) with 3 × oxalate, at a net charge of q"], "method": {"solvent": "There are two models of the water, both inside a continuum. The fuller one gives each solute 12 explicit outer waters, beyond any that are bound to its centre. The other has no outer waters. The continuum has no hydrogen bonds, and hydrates small or highly charged ions too weakly, so without outer waters a reaction that neutralises charge is often too favourable by many powers of ten.", "structures": "The learned potential OrbMol-v2, with a cheap continuum and corrections from DFT, searched the number of bound waters, the donors, the protons' places, the shape and the conformation. The lowest forms were then relaxed in B3LYP-D4 by PySCF, in C-PCM water with SMD's radii, with def2-SVP on H to F, def2-TZVP on heavier atoms (less the main groups' f functions), and diffuse functions on N, chalcogens and halogens. They were ranked by their free energy in ωB97M-V, the main method, less 8 kJ/mol for each bound water, which is our estimate of its gain from outer waters. The lowest was given outer waters, as were any close second and any likely form with one or two more bound waters, which may last only among outer ones. The lowest of those was then taken, by that method and the potential's vibrations, or by DFT's own where those were in doubt. It's used in every method. The model with no outer waters uses the form from which that cluster was begun, which needn't be its own lowest. Except under its clusters, a species is described below as it is with no outer waters.", "outer_waters": "The learned potential searched about 250 arrangements of the outer waters on that form, and B3LYP-D4 relaxed the whole of the likeliest cluster in which the solute keeps its protons and ligands. Its vibrations are from one-sided differences of DFT's forces, less the potential's estimate of their anharmonic error. A solute X has the chemical potential of X(H₂O)₁₂, less that of (H₂O)₁₂ at a twelfth of the liquid's concentration. One minimum so stands for the liquid's many arrangements. Bound waters may come off as it relaxes, which leaves more than 12 outer ones, and those further ones are subtracted at water's own chemical potential. The solute's conformation isn't searched again among the waters, so it may keep an inner hydrogen bond that they would really open. A free ligand, or an ion with only water's ligands, usually has the mean of two or three independent searches. Any CCSD(T) value with outer waters is ωB97M-V's, plus what CCSD(T) changes in the reaction without them, in which each proton is for this counted as H₃O⁺ less H₂O. There is none if a species has another form among the waters.", "free_energies": "All methods share the terms for nuclear motion: a rigid rotor with B3LYP-D4's unscaled harmonic vibrations, from differences of its forces, with Grimme's free-rotor entropy for modes under about 100 cm⁻¹. Small imaginary wavenumbers, which waters' nearly free turns often give, count as real. The terms include the spin's multiplicity and the symmetry number, which for a complex and its clusters is that of its donors on the nearest ideal polyhedron, halved if it's chiral and its ligand isn't. A linear complex has the whole molecule's, if that is larger. Other forms, conformers and orbital degeneracy aren't counted. Solutes are at 1 mol/L, and water is the pure liquid.", "stand_ins": "So it searched again, with a closed-shell element standing in for the centre, for the forms and outer waters of [Ti(C₂O₄)₂(OH)₂]²⁻, and for the forms and outer waters of [Ti(C₂O₄)₃]²⁻. DFT relaxed both results with the real element, and the second was taken if it was clearly lower or a new form.", "energies": "Final energies are single points by PySCF, in the def2-TZVPD basis with density fitting, in SMD's continuum of water at 25 °C, with SMD18's radii for Br and I and at least 2 Å for each metal. Elements past Kr have def2's scalar-relativistic core potentials, and there is no other relativity, no spin–orbit coupling and no counterpoise correction. The second continuum is C-PCM, with 1.2 times the van der Waals radii (1.32 Å for H, and at least 2.4 Å for metals) and no surface tensions. The values in a vacuum are on the same structures. There most ions with two or more negative charges don't bind their last electrons, which only the basis holds in.", "water": "With outer waters, a water molecule's chemical potential is the step from (H₂O)₁₂ to (H₂O)₁₃, by the means of about 16 searches of each. Without them, it's that of one molecule in the continuum, at 55.34 mol/L.", "properties": "Charges, spins and Wiberg's bond orders are of ωB97M-V's orbitals in SMD, in intrinsic atomic orbitals that are built on the free atoms' Hartree–Fock orbitals. The frontier levels are that calculation's too, where the lowest empty one is often a diffuse state, and the dipole is about the centre of mass.", "tests": "Of 464 species that were searched again with twice the starts, 13 came out over 14 kJ/mol lower with outer waters, which is 2.5 powers of ten in a constant, and 13 as much higher. The largest fall was 25 kJ/mol. Of 925 searches of outer waters on ions that had several, 1 ended over 25 kJ/mol above their middle one, or the lower of two. Such a stray is left out, but wouldn't be noticed in a complex with a ligand, which nearly always has only one. In 189 reactions with no outer waters, ωB97M-V/def2-QZVPPD was 2.9 kJ/mol from the main method on average (4.2% of their free energies' mean size). In 189 reactions with no outer waters, ωB97M-V by Psi4 was 0.9 kJ/mol from the main method on average (1.3% of their free energies' mean size).", "runs": "The runs below include those on rival forms, whose warnings needn't apply to the forms that are used."}, "results": [{"model": "with 12 outer waters", "equation": "[Ti(C₂O₄)₂(OH)₂]²⁻ + C₂H₂O₄ ⇌ [Ti(C₂O₄)₃]²⁻ + 2 H₂O", "known_error": "We found too few measured constants of this sort to check it. As a rough guide, this is the check of our binding constants. Against 553 binding constants that were measured, or follow from measured constants, ωB97M-V's values with 12 outer waters were 2.5 powers of ten off on average (50% of their mean size), with a mean error of +1.8.", "scatter": "Independent searches of one solute's outer waters scatter by about 6 kJ/mol, which here is a standard deviation of about 1.5 in the value.", "log₁₀ K of exchange": {"ωB97M-V": 0.2, "PBE0-D3(BJ)": 1.1, "r²SCAN-D4": 0.3}, "agreement": "The 3 methods agree in sign, and span 0.9. They share the structures and the model of the water, whose errors aren't in that spread."}, {"model": "with no outer waters", "equation": "[Ti(C₂O₄)₂(OH)₂]²⁻ + C₂H₂O₄ ⇌ [Ti(C₂O₄)₃]²⁻ + 2 H₂O", "known_error": "We found too few measured constants of this sort to check it. As a rough guide, this is the check of our binding constants. Against 553 binding constants that were measured, or follow from measured constants, ωB97M-V's values with no outer waters were 9.3 powers of ten off on average (185% of their mean size), with a mean error of +9.3.", "log₁₀ K of exchange": {"ωB97M-V": 6.2, "PBE0-D3(BJ)": 7.8, "r²SCAN-D4": 7.8, "LC-ωPBE-D3(BJ)": 6.4}, "agreement": "The 4 methods agree in sign, and span 1.6, or 26% of ωB97M-V's value. They share the structures and the model of the water, whose errors aren't in that spread.", "in_another_continuum": {"ωB97M-V in C-PCM": 7.9}}], "free_energy's_parts_kJ_per_mol": {"ωB97M-V energy in a vacuum": -126.0, "ωB97M-V SMD solvation": 96.1, "B3LYP-D4 nuclear motion, with spin and symmetry": -5.5, "total with no outer waters": -35.4, "ωB97M-V change to the model with outer waters": 34.3, "total with 12 outer waters": -1.1}, "species": [{"species": "[Ti(C₂O₄)₂(OH)₂]²⁻", "spin": "singlet", "coordination_number": 6, "shape": "distorted octahedral", "opposite_each_other": ["OH and carboxyl O of C₂O₄", "OH and carboxyl O of C₂O₄", "carboxyl O of C₂O₄ and carboxyl O of C₂O₄"], "bonds_to_the_centre": [{"donor": "carboxyl O of C₂O₄", "B3LYP-D4_lengths_Å": [2.016, 2.016, 2.088, 2.09], "ωB97M-V_bond_orders": [0.5, 0.5, 0.39, 0.39]}, {"donor": "OH", "B3LYP-D4_lengths_Å": [1.826, 1.827], "ωB97M-V_bond_orders": [1.01, 1.01]}], "ωB97M-V_charges_e": {"Ti": 1.48, "C₂O₄, on average": -1.39, "OH, on average": -0.35}, "most_positive_proton": {"on": "O", "ωB97M-V_charge_e": 0.412, "B3LYP-D4_bond_length_Å": 0.97}, "ωB97M-V_levels_eV": {"highest filled": -9.932, "lowest empty": 0.3}, "ωB97M-V_dipole_D": 7.68, "ωB97M-V_SMD_solvation_energy_kJ_per_mol": -720.7, "B3LYP-D4_zero_point_energy_kJ_per_mol": 205.2, "symmetry_number": 1.0, "searched": {"relaxations by the learned potential": 616, "constitutions ranked by DFT": 55, "forms that DFT began to relax": 18}, "other_forms": [{"form": "[TiO(C₂O₄)₂]²⁻", "spin": "singlet", "shape": "square pyramidal", "donors": {"carboxyl O of C₂O₄": 4, "O": 1}, "free_energy_above_it_with_no_outer_waters_kJ_per_mol": {"ωB97M-V": 13.2, "PBE0-D3(BJ)": 10.1, "r²SCAN-D4": 20.9, "LC-ωPBE-D3(BJ)": 4.4}}, {"form": "[TiO(C₂O₄)₂(H₂O)₂]²⁻", "spin": "singlet", "shape": "pentagonal bipyramidal", "donors": {"carboxyl O of C₂O₄": 4, "H₂O": 2, "O": 1}, "free_energy_above_it_with_no_outer_waters_kJ_per_mol": {"ωB97M-V": 30.7, "PBE0-D3(BJ)": 40.1, "r²SCAN-D4": 37.6, "LC-ωPBE-D3(BJ)": 32.1}}], "its_clusters_with_outer_waters": [{"hydrogen_bonds_given_to_the_outer_waters": 2, "hydrogen_bonds_taken_from_them": 9, "ωB97M-V_charge_on_them_e": -0.32, "B3LYP-D4_bonds_to_the_centre_Å": {"carboxyl O of C₂O₄": [2.005, 2.016, 2.109, 2.142], "OH": [1.792, 1.836]}, "ωB97M-V_chemical_potential_less_that_with_no_outer_waters_kJ_per_mol": -6.8}]}, {"species": "C₂H₂O₄", "spin": "singlet", "the_ligands'_movable_protons_are_on": {"carboxyl O": 2}, "most_positive_proton": {"on": "O", "ωB97M-V_charge_e": 0.444, "B3LYP-D4_bond_length_Å": 0.978}, "ωB97M-V_most_negative_donor's_charge_e": -0.55, "ωB97M-V_levels_eV": {"highest filled": -10.83, "lowest empty": 0.26}, "ωB97M-V_dipole_D": 4.28, "ωB97M-V_SMD_solvation_energy_kJ_per_mol": -45.9, "B3LYP-D4_zero_point_energy_kJ_per_mol": 126.8, "symmetry_number": 1, "searched": {"relaxations by the learned potential": 176, "constitutions ranked by DFT": 1, "forms that DFT began to relax": 4}, "its_clusters_with_outer_waters": [{"hydrogen_bonds_given_to_the_outer_waters": 2, "hydrogen_bonds_taken_from_them": 3, "ωB97M-V_charge_on_them_e": 0.19, "ωB97M-V_chemical_potential_less_that_with_no_outer_waters_kJ_per_mol": -1.9}, {"hydrogen_bonds_given_to_the_outer_waters": 2, "hydrogen_bonds_taken_from_them": 2, "ωB97M-V_charge_on_them_e": 0.16, "ωB97M-V_chemical_potential_less_that_with_no_outer_waters_kJ_per_mol": -6.9}, {"hydrogen_bonds_given_to_the_outer_waters": 2, "hydrogen_bonds_taken_from_them": 4, "ωB97M-V_charge_on_them_e": 0.23, "ωB97M-V_chemical_potential_less_that_with_no_outer_waters_kJ_per_mol": -8.8}]}, {"species": "[Ti(C₂O₄)₃]²⁻", "spin": "singlet", "coordination_number": 6, "shape": "distorted octahedral", "bonds_to_the_centre": [{"donor": "carboxyl O of C₂O₄", "B3LYP-D4_lengths_Å": [1.966, 1.967, 1.967, 1.967, 1.967, 1.968], "ωB97M-V_bond_orders": [0.59, 0.59, 0.59, 0.59, 0.59, 0.58]}], "ωB97M-V_charges_e": {"Ti": 1.56, "C₂O₄, on average": -1.19}, "ωB97M-V_levels_eV": {"highest filled": -10.265, "lowest empty": -0.684}, "ωB97M-V_dipole_D": 0.07, "ωB97M-V_SMD_solvation_energy_kJ_per_mol": -608.9, "B3LYP-D4_zero_point_energy_kJ_per_mol": 209.0, "symmetry_number": 3.0, "searched": {"relaxations by the learned potential": 792, "constitutions ranked by DFT": 47, "forms that DFT began to relax": 18}, "other_forms": [{"form": "[Ti(C₂HO₄)(C₂O₄)₂(OH)]²⁻", "spin": "singlet", "shape": "octahedral", "donors": {"carboxyl O of C₂O₄": 4, "carboxyl O of C₂HO₄": 1, "OH": 1}, "the_ligands'_movable_protons_are_on": {"carboxyl O": 1}, "free_energy_above_it_with_no_outer_waters_kJ_per_mol": {"ωB97M-V": 23.5, "PBE0-D3(BJ)": 27.8, "r²SCAN-D4": 27.8, "LC-ωPBE-D3(BJ)": 23.6}}, {"form": "[Ti(C₂O₄)₃(H₂O)]²⁻", "spin": "singlet", "shape": "capped octahedral", "donors": {"carboxyl O of C₂O₄": 6, "H₂O": 1}, "free_energy_above_it_with_no_outer_waters_kJ_per_mol": {"ωB97M-V": 30.4, "PBE0-D3(BJ)": 37.3, "r²SCAN-D4": 27.6, "LC-ωPBE-D3(BJ)": 35.5}}], "B3LYP-D4_harmonic_wavenumbers_cm⁻¹": "36 38 48 50 54 63 127 130 148 150 203 204 262 275 276 331 336 336 345 418 420 489 491 492 553 554 583 584 584 593 778 779 790 845 846 847 889 889 916 1229 1230 1230 1333 1334 1366 1731 1732 1735 1746 1746 1778", "B3LYP-D4_atoms_Å": "Ti 0.000 0.000 0.000; O -1.426 0.889 -1.023; C -1.243 1.163 -2.283; O -2.041 1.695 -3.030; C 0.178 0.718 -2.750; O 0.838 0.165 -1.772; O 0.575 0.882 -3.887; O 1.060 1.513 0.672; C 0.744 2.071 1.806; O 1.314 3.006 2.335; C -0.505 1.382 2.438; O -0.929 0.407 1.686; O -0.984 1.739 3.497; O -0.950 -1.718 -0.134; C -0.331 -2.823 0.170; O -0.795 -3.946 0.128; C 1.138 -2.538 0.609; O 1.397 -1.262 0.571; O 1.906 -3.421 0.940", "its_clusters_with_outer_waters": [{"hydrogen_bonds_given_to_the_outer_waters": 0, "hydrogen_bonds_taken_from_them": 8, "ωB97M-V_charge_on_them_e": -0.35, "B3LYP-D4_bonds_to_the_centre_Å": {"carboxyl O of C₂O₄": [1.955, 1.959, 1.965, 1.972, 1.976, 1.98]}, "ωB97M-V_chemical_potential_less_that_with_no_outer_waters_kJ_per_mol": 3.6}], "the_first_cluster's_B3LYP-D4_atoms_Å": "Ti 0.000 0.000 0.000; O -1.427 0.952 -0.981; C -1.212 1.334 -2.196; O -1.989 1.978 -2.889; C 0.182 0.866 -2.702; O 0.814 0.219 -1.763; O 0.583 1.076 -3.830; O 1.129 1.428 0.725; C 0.776 2.048 1.810; O 1.361 2.981 2.329; C -0.533 1.445 2.391; O -0.959 0.459 1.671; O -1.058 1.877 3.408; O -1.035 -1.672 -0.150; C -0.468 -2.804 0.132; O -0.984 -3.907 0.082; C 1.014 -2.597 0.561; O 1.335 -1.339 0.538; O 1.741 -3.523 0.875; O -1.614 4.015 -4.784; H -2.103 4.761 -4.404; H -1.771 3.272 -4.164; O -0.949 4.621 4.332; H -0.956 5.138 3.497; H -0.903 3.692 4.037; O 1.431 7.009 0.973; H 0.562 6.699 1.333; H 1.874 7.439 1.720; O -3.743 -3.962 -0.579; H -2.788 -3.958 -0.354; H -4.007 -4.890 -0.502; O -3.572 0.814 4.155; H -3.856 1.347 4.913; H -2.699 1.185 3.907; O 0.684 3.642 -1.456; H 0.842 3.900 -2.390; H 1.436 3.999 -0.930; O -1.373 3.906 0.320; H -2.226 3.790 -0.154; H -0.679 3.826 -0.379; O -3.704 3.430 -1.165; H -4.041 4.211 -1.628; H -3.235 2.911 -1.852; O 4.341 -2.778 1.751; H 4.800 -3.606 1.954; H 3.453 -3.056 1.445; O 1.094 4.039 -4.207; H 0.148 4.136 -4.470; H 1.253 3.085 -4.306; O 2.611 4.598 0.301; H 2.335 4.015 1.036; H 2.242 5.481 0.545; O -0.954 6.009 1.884; H -1.165 5.255 1.260; H -1.690 6.634 1.798"}], "run_times": ["a search by a learned potential (OrbMol-v2, with a cheap continuum), with single points and forces by B3LYP-D4 in C-PCM water in PySCF, 2 runs (26 to 31 atoms): 997 to 1,708 s each on 16 vCPUs (AMD EPYC, Intel Xeon).", "relaxation of the likeliest forms by B3LYP-D4 in C-PCM water, in PySCF, 2 runs (20 atoms): 786 to 870 s each on 8 vCPUs (AMD EPYC, Intel Xeon).", "a search by a learned potential (OrbMol-v2, with a cheap continuum and a closed-shell stand-in for the centre), with single points and forces by B3LYP-D4 in C-PCM water in PySCF, 2 runs (26 to 31 atoms): 1,061 to 1,247 s each on 16 vCPUs (AMD EPYC).", "a search by a learned potential (OrbMol-v2, with a cheap continuum), with single points by B3LYP-D4 in C-PCM water in PySCF, 2 runs (3 to 8 atoms): 18 to 63 s each on 8 vCPUs (AMD EPYC).", "relaxation of the likeliest forms by B3LYP-D4 in C-PCM water, in PySCF, 2 runs (3 to 8 atoms): 17 to 76 s each on 4 vCPUs (AMD EPYC).", "vibrations by B3LYP-D4 in C-PCM water, in PySCF, 2 runs (3 to 8 atoms): 5 to 92 s each on 4 vCPUs (AMD EPYC).", "def2-TZVPD single points in PySCF, in four functionals in SMD water, and in ωB97M-V also in C-PCM and a vacuum, 8 runs (3 to 17 atoms): 11 to 990 s each on 4 vCPUs (AMD EPYC).", "def2-TZVPD single points in PySCF, in four functionals in SMD water, and in ωB97M-V also in C-PCM and a vacuum, 5 runs (19 to 22 atoms): 592 to 1,686 s each on 8 vCPUs (AMD EPYC, Intel Xeon).", "vibrations by B3LYP-D4 in C-PCM water, in PySCF, 6 runs (14 to 22 atoms): 234 to 1,699 s each on 16 vCPUs (AMD EPYC).", "a search for forms with more bound waters by a learned potential (OrbMol-v2, with a cheap continuum), with single points by B3LYP-D4 in C-PCM water in PySCF, 2 runs (20 to 22 atoms): 71 to 94 s each on 8 vCPUs (AMD EPYC).", "a search of outer waters by a learned potential (OrbMol-v2, with a cheap continuum), 5 runs (44 to 55 atoms): 675 to 912 s each on 32 vCPUs (AMD EPYC, Intel Xeon).", "relaxation with outer waters by B3LYP-D4 in C-PCM water, in PySCF, 5 runs (44 to 53 atoms): 292 to 1,613 s each on 16 vCPUs (AMD EPYC, Intel Xeon).", "a search of outer waters by a learned potential (OrbMol-v2, with a cheap continuum), with a closed-shell stand-in for the centre, 2 runs (53 to 55 atoms): 1,060 to 1,468 s each on 32 vCPUs (AMD EPYC, Intel Xeon).", "vibrations with outer waters by B3LYP-D4 in C-PCM water, in PySCF, 9 runs (44 to 55 atoms): 1,257 to 7,816 s each on 32 vCPUs (AMD EPYC, Intel Xeon).", "def2-TZVPD single points in PySCF, in three functionals in SMD water, 2 runs (53 to 55 atoms): 1,018 to 2,430 s each on 32 vCPUs (AMD EPYC, Intel Xeon).", "def2-TZVPD single points in PySCF, in three functionals in SMD water, 3 runs (44 atoms): 649 to 722 s each on 16 vCPUs (AMD EPYC, Intel Xeon).", "relaxation of the likeliest forms by B3LYP-D4 in C-PCM water, in PySCF, 2 runs (25 atoms): 778 to 875 s each on 16 vCPUs (AMD EPYC).", "relaxation with outer waters by B3LYP-D4 in C-PCM water, in PySCF, 2 runs (55 atoms): 993 to 2,678 s each on 32 vCPUs (AMD EPYC)."]}